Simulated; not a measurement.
{"formula": "Ba6As2PO", "space_group": "P2_1/c", "property": "relaxed structure and formation energy", "method": {"name": "r²SCAN+rVV10", "program": "dft"}, "notes": ["A learned potential took the relaxation's first steps, and DFT finished it. No distortion of lower symmetry was looked for, except any that an order of spins or orbitals brings, so the crystal may be unstable against one.", "The hull is built from a list of measured and predicted phases of these elements, in the same method. Most of those were relaxed by a learned potential and then loosely by DFT, which in a few left the potential's cell as it was.", "The states at the Fermi level are averaged over about 0.1 eV.", "A label such as Ba1 counts that element's sites, in the structure's order.", "The formation energy is relative to bcc Ba, grey As, black P (measured enthalpies usually start from red P or else from white P, which lies higher) and O₂ molecules.", "Our list of phases has no other structure of this formula, so none was compared."], "caution": "Some of these results are doubtful; see the notes after them.", "structure": {"cell": {"a": 7.452, "b": 8.465, "c": 13.129, "beta": 124.27}, "sites": [["Ba", "4e", 0.1415, 0.0467, 0.268], ["Ba", "4e", 0.2548, 0.6786, 0.0578], ["Ba", "4e", 0.399, 0.1986, 0.0659], ["As", "4e", 0.2918, 0.0949, 0.7481], ["P", "2a", 0, 0, 0], ["O", "2d", 0.5, 0, 0.5]], "relaxed_in": "r²SCAN+rVV10", "before_relaxation": {"source": "a calculated one from the Alexandria database", "space_group": "P2_1/c", "cell": {"a": 7.58, "b": 8.516, "c": 13.412, "beta": 124.14}, "sites": [["Ba", "4e", 0.1366, 0.0464, 0.265], ["Ba", "4e", 0.2593, 0.6797, 0.0606], ["Ba", "4e", 0.3967, 0.199, 0.0678], ["As", "4e", 0.2911, 0.094, 0.7485], ["P", "2a", 0, 0, 0], ["O", "2d", 0.5, 0, 0.5]]}}, "values": {"formation_energy_eV_per_atom": -1.492, "energy_above_hull_meV_per_atom": 91, "cohesive_energy_eV_per_atom": 4.08, "band_gap_eV": 0.0, "states_at_fermi_level_per_eV_per_atom": 0.32, "unenhanced_sommerfeld_coefficient_mJ_per_K2_per_mol_of_atoms": 0.75, "density_g_per_cm3": 4.95, "volume_Å3_per_atom": 34.22, "magnetic_order": "ferromagnetic", "kind_of_order_is_decided_in_this_method": false, "net_moment_μB_per_formula_unit": 0.99, "dimensions_of_bonding": 3, "is_polar": false, "nearest_neighbours_Å": {"Ba–O": 2.72, "Ba–P": 3.08, "Ba–As": 3.3}, "neighbours": {"Ba1": "1 O at 2.72 Å, 1 P at 3.08 Å and 2 As at 3.30 and 3.34 Å [BaOPAs₂, with angles of 87 to 139°]", "Ba2": "1 O at 2.79 Å, 1 P at 3.16 Å and 3 As (1 at 3.30, 1 at 3.45 and 1 at 3.85 Å) [distorted BaOPAs₃ square pyramid]", "Ba3": "1 O at 2.93 Å, 1 P at 3.09 Å, 3 As (1 at 3.33, 1 at 3.40 and 1 at 3.88 Å) and 2 Ba at 3.88 and 3.90 Å", "As": "8 Ba at 3.30 to 3.88 Å", "P": "6 Ba (2 at 3.08, 2 at 3.09 and 2 at 3.16 Å)", "O": "6 Ba (2 at 2.72, 2 at 2.79 and 2 at 2.93 Å)"}, "lowest_mixture_of_other_formulas": [{"formula": "Ba4As2O", "space_group": "I4mm", "share_of_atoms": 0.7, "formation_energy_eV_per_atom": -1.807, "structure_is_by_analogy": true}, {"formula": "Ba5P3", "space_group": "P6_3/mcm", "share_of_atoms": 0.267, "formation_energy_eV_per_atom": -1.191, "structure_is_by_analogy": true}, {"formula": "Ba", "share_of_atoms": 0.033}], "energy_above_that_mixture_meV_per_atom": 91}, "notes_on_the_results": {"notes": ["Through its 2 As, 1 P and 1 O, Ba1 shares edges with 6 Ba, and corners with 12 Ba (Ba–O/P/As–Ba 89 to 180°). Through their 3 As, 1 P and 1 O, Ba2 and Ba3 each share edges with 9 Ba, and corners with 13 Ba (Ba–P/As/O–Ba 91 to 180°).", "The magnetic order is undecided, since a rougher run with opposed spins, which are slight within the atomic spheres, ended near or below parallel spins and wasn't followed up. DFT often gives a metal weak moments that the real one lacks, so this one's may not be real."], "on_the_method": {"known_error": "On compounds with a large volume per atom in our tests, it missed measured formation enthalpies by 0.06 eV per atom and volumes by 1.7% on average. Its competing phases and elements may have used any of our builds. Put on one zero, their energies agreed within 0.13 meV per atom in nine of ten, but about one magnetic run in fifty ended in another state."}}, "run_times": {"relaxation_and_ground_state": ["The learned potential PET-MAD, first guess at the structure, which DFT may not use (20 atoms): 14 s on 4 vCPUs (AMD EPYC).", "r²SCAN+rVV10 single point, 12 runs (20 atoms): from 12 s to 64 s (both of those: 60 k-points, spin-polarised, light settings) on 16 vCPUs, summing to 6.6 min.", "r²SCAN+rVV10 relaxation, 3 runs (20 atoms): from 28 s (60 k-points, 4 steps) to 69 s (140 k-points, 4 steps) on 16 vCPUs, summing to 2.1 min.", "r²SCAN+rVV10 single point with band energies, 2 runs (20 atoms, 140 k-points, spin-polarised): 3.0 min (bands at 25 k-points) and 4.8 min (bands at 119 k-points) on 16 vCPUs (Intel Xeon).", "Together these used 4.4 vCPU-hours."]}}